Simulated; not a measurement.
{"formula": "Ni12CuSb3", "space_group": "P4/mmm", "property": "Mössbauer parameters", "of": {"nucleus": "121Sb"}, "method": {"name": "r²SCAN", "program": "dft", "known_error": "In our tests its isomer shifts missed 16 measured ones by 0.5 mm/s on average, and its quadrupole couplings missed 83 measured ones of various elements, three of them Sb's, by 10% in the median."}, "notes": ["The parameters are for atoms at rest. Velocities are for the γ ray of 37.13 keV. The coupling is eQVzz, for the ground level's tabulated quadrupole moment Q of −543 mb (Stone, IAEA, INDC(NDS)-0833, 2021). A site's number counts its element's sites in the structure's order.", "The hyperfine field rests on the calculated magnetic order, leaves out its orbital and dipolar parts, and isn't given as a value. At Sb in Pd₂MnSb it was 15% too large (Phys. Rev. C 13, OSTI 7362589).", "The isomer shift is against InSb, from the density at the nucleus by a straight line that is fitted to the measured shifts of 16 sites. In our tests that line put InSb itself at +0.47 mm/s, and not at zero. How well it ranks similar crystals hasn't been tested.", "Spin–orbit coupling is left out, which can move the gradients at and beside Sb. In our tests it moved some heavy elements' by next to nothing, and Bi's in Bi₂Se₃ by over half.", "The gradients are those of the magnetic state, whose order, uneven filling of the orbitals or slight distortion can give a site a gradient or an asymmetry that the structure's symmetry forbids.", "The remaining notes are on the crystal's structure and ground state.", "r²SCAN can give a metal moments that are too large, or that the real one lacks, and can choose the wrong order."], "caution": "The crystal's structure or ground state is in some doubt; see the notes after the results.", "values": {"sites": {"Sb1": {"isomer_shift_mm_per_s": 2.96, "quadrupole_coupling_mm_per_s": -0.26, "Vzz_1e21_V_per_m2": 0.6, "asymmetry": 0, "Vzz_axis": "along c", "contact_hyperfine_field_T": null}, "Sb2": {"isomer_shift_mm_per_s": 2.96, "quadrupole_coupling_mm_per_s": -0.52, "Vzz_1e21_V_per_m2": 1.2, "asymmetry": 0, "Vzz_axis": "along c", "contact_hyperfine_field_T": null}}, "mean_isomer_shift_mm_per_s": 2.96}, "structure": {"cell": {"a": 3.672, "c": 14.361}, "sites": [["Ni", "1a", 0, 0, 0], ["Ni", "1b", 0, 0, 0.5], ["Ni", "2g", 0, 0, 0.2476], ["Ni", "4i", 0, 0.5, 0.1138], ["Ni", "4i", 0, 0.5, 0.3718], ["Cu", "1c", 0.5, 0.5, 0], ["Sb", "1d", 0.5, 0.5, 0.5], ["Sb", "2h", 0.5, 0.5, 0.2383]], "relaxed_in": "r²SCAN", "starting_structure": "a calculated one from the Alexandria database"}, "ground_state": {"method": "r²SCAN", "program": "dft", "energy_above_hull_meV_per_atom": 34, "magnetic_order": "ferromagnetic", "kind_of_order_is_decided_in_this_method": false}, "notes_on_the_results": {"notes": ["At Sb1 the calculation gives a contact hyperfine field of −3.5 T, counted as positive along the crystal's net spin moment.", "At Sb2 the calculation gives a contact hyperfine field of −1.0 T, counted as positive along the crystal's net spin moment.", "By Löwdin's projections, Sb1's valence shell holds 1.61 s and 3.58 p electrons, of which the p orbital along the axis of Vzz holds 1.19 electrons, and the two across it 1.20 each on average; Sb2's valence shell holds 1.61 s and 3.62 p electrons, of which the p orbital along the axis of Vzz holds 1.21 electrons, and the two across it 1.21 each on average. These counts move charge from anions to cations, so they compare only between sites with like neighbours, and to about 0.03 electron. In our tests an imbalance of under 0.2 electron followed the gradient poorly. In a few test crystals an s electron was worth about −19 mm/s of shift, and a p electron +1.", "The remaining notes are on the crystal's structure and ground state.", "The magnetic order is undecided, since the lowest states are too close to rank with confidence."]}, "run_times": {"this_property": ["r²SCAN single point with electric field gradients, 2 runs (16 atoms, spin-polarised): 91 s (484 k-points) and 3.8 min (972 k-points) on 16 vCPUs (Intel Xeon).", "r²SCAN single point (16 atoms, 1,296 k-points, spin-polarised): 6.5 min on 16 vCPUs (Intel Xeon).", "Together these used 3.1 vCPU-hours."]}}